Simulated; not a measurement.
{"formula": "RhInSn", "space_group": "F-43m", "property": "orbital make-up of the electronic states", "method": {"name": "r²SCAN, with Löwdin's projections of the states", "program": "our DFT code", "known_error": "In our tests on 61 crystals, our DFT code and VASP agreed within 0.05 eV on a centre and 1 point on a share nine times in ten, but another choice of orbitals often changes a share by 10 to 60% of itself, and typically moves a centre by 0.1 eV, or by 0.3 for an early metal's d and 0.7 for a metal's p."}, "notes": ["Our DFT code projects the states on free atoms' orbitals, made orthogonal by Löwdin's method, and our own script averages over energy, so counts and shares are approximate.", "A shell's centre is the mean energy of the middle 80% of its filled states, over all its element's atoms, and its marks are the means around their 10% and 90% points. Its count includes its share of the bonds, so a formally empty shell has one too.", "Energies are from the Fermi level, and states are counted down to −12 eV, or −17 for In 5s, In 5p, Sn 5s and Sn 5p. A shell may have gaps between its marks, so its centre is a mean and needn't be a level. Weight in a distant band can pull a mark far out, and the centre too.", "Densities of states are of both spins, and are converged to about 5%, except beside narrow peaks and in dips. Those at the Fermi level are averaged over about 0.1 eV, so beside a steep edge they take in its tail.", "The rest of the states lies in shells that aren't named, such as most elements' outer s, or in no orbital, as between the atoms. Most metals' empty p shells aren't projected on, so their neighbours' counts and shares take in part of that weight.", "These states are calculated without spin–orbit coupling, which would split In 5p and Sn 5p."], "structure": {"cell": {"a": 6.317}, "sites": [["Rh", "4a", 0, 0, 0], ["In", "4c", 0.25, 0.25, 0.25], ["Sn", "4d", 0.75, 0.75, 0.75]], "relaxed_in": "r²SCAN", "starting_structure": "a calculated one from the Open Quantum Materials Database"}, "values": {"filled_shells": {"Rh 4d": {"electrons_per_atom": 8.5, "centre_eV": -2.43, "lower_mark_eV": -4.3, "upper_mark_eV": -1.1}, "In 5s": {"electrons_per_atom": 1.1, "centre_eV": -6.04, "lower_mark_eV": -9.0, "upper_mark_eV": -2.4}, "In 5p": {"electrons_per_atom": 1.9, "centre_eV": -3.7, "lower_mark_eV": -8.6, "upper_mark_eV": -0.6}, "Sn 5s": {"electrons_per_atom": 1.3, "centre_eV": -7.8, "lower_mark_eV": -9.6, "upper_mark_eV": -3.8}, "Sn 5p": {"electrons_per_atom": 2.5, "centre_eV": -3.42, "lower_mark_eV": -6.6, "upper_mark_eV": -0.6}}, "states_at_the_fermi_level_per_eV_per_atom": 0.47, "mean_states_per_eV_per_atom_in_ranges_from_the_fermi_level": {"−1.5 to 0 eV": 0.55, "−0.3 to 0 eV": 0.51, "0 to 0.3 eV": 0.48, "0 to 1.5 eV": 0.35}, "shares_at_the_fermi_level_percent": {"Rh 4d": 37, "Sn 5p": 28, "In 5p": 21, "Sn 5s": 5, "In 5s": 4, "the rest": 5}, "states_at_the_fermi_level_per_eV_per_atom_of_its_element": {"Rh 4d": 0.52, "In 5s": 0.062, "In 5p": 0.3, "Sn 5s": 0.066, "Sn 5p": 0.4}}, "ground_state": {"method": "r²SCAN", "program": "our DFT code", "energy_above_hull_meV_per_atom": 50, "magnetic_order": "none"}, "notes_on_the_results": {"notes": ["Within 1.5 eV of the Fermi level the density of states, per eV and atom and averaged over about 0.1 eV, is highest (0.61) at −0.60 eV. Within 1.5 eV of the Fermi level it is lowest (0.20) at +1.35 eV."]}, "run_times": {"this_property": ["Our DFT code, r²SCAN single point with density of states (3 atoms, 10×10×10 k-mesh, 18×18×18 k-mesh for the density of states): 19 s on 4 vCPUs (AMD EPYC)."]}}